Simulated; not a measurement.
{"formula": "Au3GaBi2", "space_group": "Imm2", "property": "plasma frequency and Fermi velocity", "method": {"name": "r²SCAN", "program": "The DFT code and BoltzTraP2 26.3.1", "known_error": "In our tests on 28 metals, its plasma frequencies missed the measured ones by 13% in the median and were mostly too high, most of all in the magnets Fe and FeSn, at 1.7 and 2.6 times the measured."}, "notes": ["BoltzTraP2 interpolated the bands from 711 irreducible k-points. The sums over the Fermi surface are at 300 K, without spin–orbit coupling. The plasma frequency is Drude's, unscreened. All electrons are taken to have one mean free path λ, which isn't calculated. Correlations that make electrons heavier are left out."], "structure": {"cell": {"a": 4.06, "b": 15.522, "c": 4.255}, "sites": [["Au", "2a", 0, 0, 0], ["Au", "4d", 0, 0.3756, 0.2845], ["Ga", "2b", 0, 0.5, 0.8787], ["Bi", "4d", 0, 0.1784, 0.3054]], "relaxed_in": "r²SCAN", "starting_structure": "a calculated one from the Alexandria database"}, "values": {"plasma_frequency_eV": 6.4, "rms_fermi_velocity_1e5_m_per_s": 9.64, "resistivity_times_mean_free_path_1e-16_ohm_m2": 12.1, "lowest_plasma_frequency_eV": 5.82, "highest_plasma_frequency_eV": 6.77, "resistivity_times_mean_free_path_along_best_axis_1e-16_ohm_m2": 11.0, "resistivity_times_mean_free_path_along_worst_axis_1e-16_ohm_m2": 14.2}, "ground_state": {"method": "r²SCAN", "program": "dft", "energy_above_hull_meV_per_atom": 68, "magnetic_order": "none"}, "notes_on_the_results": {"notes": ["The plasma frequency is 6.77 eV along a, 6.57 along c and 5.82 along b, with a root mean square of 6.40. On their own k-mesh, these sums have 0.38 states per eV and atom at the Fermi level.", "The resistivity times λ is 11.0 × 10⁻¹⁶ Ω m² along a, 11.5 along c and 14.2 along b, with a harmonic mean of 12.1."]}, "run_times": {"this_property": ["r²SCAN single point with band energies (6 atoms, 336 k-points, bands at 110 k-points): 28 s on 4 vCPUs (AMD EPYC).", "r²SCAN single point with band energies, 4 runs (6 atoms, 336 k-points): from 13 s (bands at 278 k-points) to 23 s (bands at 711 k-points) on 16 vCPUs (AMD EPYC), summing to 77 s.", "BoltzTraP2, band interpolation and Boltzmann transport, 3 runs (6 atoms): from 10 s (5 bands, 110 irreducible k-points) to 13 s (6 bands, 711 irreducible k-points) on 4 vCPUs (Intel Xeon), summing to 36 s.", "Together these used 25 vCPU-minutes."]}}